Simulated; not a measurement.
{"formula": "LaPdPt2", "space_group": "R-3m", "property": "relaxed structure and formation energy", "method": {"name": "r²SCAN", "program": "our DFT code", "known_error": "On alloys and other crystals with few anions or none in our tests, it missed measured formation enthalpies by 0.05 eV per atom and volumes by 1.5% on average. Its competing phases and elements may have used any of our builds. Put on one zero, their energies agreed within 0.13 meV per atom in nine of ten, but about one magnetic run in fifty ended in another state."}, "notes": ["A learned potential took the relaxation's first steps, and DFT finished it. No distortion of lower symmetry was looked for, except any that an order of spins or orbitals brings, so the crystal may be unstable against one.", "The values with spin–orbit coupling rest on a further run, with no atom moved. All the others leave it out. In our tests on six compounds, our DFT code and VASP differed by 0.01 eV per atom on average in the coupling's effect on the formation energy.", "The hull is built from a list of measured and predicted phases of these elements, in the same method. Most of those were relaxed by a learned potential and then loosely by DFT, which in a few left the potential's cell as it was.", "In our tests the cohesive energies of 22 transition metals missed by 0.4 eV per atom on average, and a compound carries its elements' errors in proportion.", "The states at the Fermi level are averaged over about 0.1 eV.", "A label such as La1 counts that element's sites, in the structure's order.", "The formation energy is relative to double hcp La, fcc Pd (ferromagnetic in r²SCAN, unlike the real metal; the moments lower that metal by about 10 meV per Pd atom) and fcc Pt.", "Our list of phases has no other structure of this formula, so none was compared."], "values": {"formation_energy_eV_per_atom": -0.972, "energy_above_hull_meV_per_atom": 3, "cohesive_energy_eV_per_atom": 5.82, "band_gap_eV": 0.0, "states_at_fermi_level_per_eV_per_atom": 0.64, "unenhanced_sommerfeld_coefficient_mJ_per_K2_per_mol_of_atoms": 1.52, "density_g_per_cm3": 13.68, "volume_Å3_per_atom": 19.29, "magnetic_order": "none", "formation_energy_with_spin_orbit_eV_per_atom": -0.954, "band_gap_with_spin_orbit_eV": 0.0, "states_at_fermi_level_with_spin_orbit_per_eV_per_atom": 0.66, "dimensions_of_bonding": 3, "is_polar": false, "nearest_neighbours_Å": {"Pt–Pt": 2.7, "Pd–Pt": 2.75, "La–Pt": 3.09, "La–Pd": 3.14}, "neighbours": {"La1": "6 Pd at 3.14 Å, 12 Pt at 3.55 Å and 2 La at 3.76 Å", "La2": "9 Pt (6 at 3.09 and 3 at 3.39 Å), 3 Pd at 3.23 Å and 4 La (3 at 3.49 and 1 at 3.76 Å)", "Pd1": "6 Pt at 2.75 Å and 6 La at 3.23 Å [icosahedron]", "Pd2": "6 Pt (3 at 2.75 and 3 at 2.78 Å), 3 La at 3.14 Å and 3 Pd at 3.14 Å", "Pt": "4 Pt (2 at 2.70 and 2 at 2.73 Å), 3 Pd (2 at 2.75 and 1 at 2.78 Å) and 5 La (2 at 3.09, 1 at 3.39 and 2 at 3.55 Å) [icosahedron]"}, "lowest_mixture_of_other_formulas": [{"formula": "La3Pd2Pt7", "space_group": "R-3m", "share_of_atoms": 0.857, "formation_energy_eV_per_atom": -1.001, "structure_is_from": "Alexandria"}, {"formula": "LaPd3", "space_group": "Pm-3m", "share_of_atoms": 0.143, "formation_energy_eV_per_atom": -0.82, "structure_is_from": "the Materials Project"}], "energy_above_that_mixture_meV_per_atom": 3}, "structure": {"cell": {"a": 5.434, "c": 27.156}, "sites": [["La", "3a", 0, 0, 0], ["La", "6c", 0, 0, 0.1384], ["Pd", "3b", 0, 0, 0.5], ["Pd", "6c", 0, 0, 0.333], ["Pt", "18h", 0.1656, 0.8344, 0.2494]], "relaxed_in": "r²SCAN", "before_relaxation": {"source": "a calculated one from the Alexandria database", "space_group": "R-3m", "cell": {"a": 5.474, "c": 27.22}, "sites": [["La", "3a", 0, 0, 0], ["La", "6c", 0, 0, 0.1384], ["Pd", "3b", 0, 0, 0.5], ["Pd", "6c", 0, 0, 0.3329], ["Pt", "18h", 0.1654, 0.8346, 0.2491]]}}, "notes_on_the_results": {"notes": ["The relaxed crystal is itself among the listed phases, one from Alexandria.", "No lower state came from starting with parallel or opposed spins."]}, "run_times": {"relaxation_and_ground_state": ["The learned potential PET-MAD, first guess at the structure, which DFT may not use (12 atoms): 13 s on 4 vCPUs (AMD EPYC).", "Our DFT code, r²SCAN single point, 9 runs (12 atoms): from 14 s (200 k-points, light settings) to 34 s (500 k-points) on 4 vCPUs (AMD EPYC), summing to 3.4 min.", "Our DFT code, r²SCAN single point, 3 runs (24 atoms, spin-polarised, light settings): from 15 s (98 k-points) to 37 s (100 k-points) on 16 vCPUs (AMD EPYC), summing to 81 s.", "Our DFT code, r²SCAN relaxation, 2 runs (12 atoms, 4 steps): 10 s (196 k-points) and 15 s (500 k-points) on 16 vCPUs (AMD EPYC).", "Our DFT code, r²SCAN single point with band energies (12 atoms, 196 k-points, bands at 98 k-points): 12 s on 16 vCPUs (AMD EPYC).", "Our DFT code, r²SCAN single point with density of states (12 atoms, 108 k-points, 864-point k-mesh for the density of states): 12 s on 16 vCPUs (AMD EPYC).", "Our DFT code, r²SCAN+SOC single point with density of states (12 atoms, 108 k-points, 864-point k-mesh for the density of states): 34 s on 16 vCPUs (AMD EPYC).", "Together these used 58 vCPU-minutes."]}}